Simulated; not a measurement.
{"formula": "Co3S8", "space_group": "R-3", "property": "orbital make-up of the electronic states", "method": {"name": "r²SCAN, with Löwdin's projections of the states", "program": "our DFT code", "known_error": "In our tests on 61 crystals, our DFT code and VASP agreed within 0.05 eV on a centre and 1 point on a share nine times in ten, but another choice of orbitals often changes a share by 10 to 60% of itself, and typically moves a centre by 0.1 eV, or by 0.3 for an early metal's d and 0.7 for a metal's p."}, "notes": ["Our DFT code projects the states on free atoms' orbitals, made orthogonal by Löwdin's method, and our own script averages over energy, so counts and shares are approximate.", "A shell's centre is the mean energy of the middle 80% of its filled states, over all its element's atoms, and its marks are the means around their 10% and 90% points. Its count includes its share of the bonds, so a formally empty shell has one too.", "Energies are from the Fermi level, and states are counted down to −12 eV, or −17 for S 3p. A shell may have gaps between its marks, so its centre is a mean and needn't be a level. Weight in a distant band can pull a mark far out, and the centre too.", "Densities of states are of both spins, and are converged to about 5%, except beside narrow peaks and in dips. Those at the Fermi level are averaged over about 0.1 eV, so beside a steep edge they take in its tail.", "The rest of the states lies in shells that aren't named, such as most elements' outer s, or in no orbital, as between the atoms. Most metals' empty p shells aren't projected on, so their neighbours' counts and shares take in part of that weight.", "The remaining notes are on the crystal's structure and ground state.", "Without a U, r²SCAN can turn an insulating sulfide or selenide with moments into a metal, as r²SCAN did GaV₄S₈ in our tests, though most such metals had no gap in HSE06 either.", "r²SCAN can give a metal moments that are too large, or that the real one lacks, and can choose the wrong order."], "values": {"filled_shells": {"Co 3d": {"electrons_per_atom": 7.7, "centre_eV": -2.47, "lower_mark_eV": -4.9, "upper_mark_eV": -1.2}, "S 3p": {"electrons_per_atom": 4.3, "centre_eV": -4.81, "lower_mark_eV": -8.6, "upper_mark_eV": -1.6}}, "states_at_the_fermi_level_per_eV_per_atom": 0.18, "mean_states_per_eV_per_atom_in_ranges_from_the_fermi_level": {"−1.5 to 0 eV": 0.38, "−0.3 to 0 eV": 0.18, "0 to 0.3 eV": 0.23, "0 to 1.5 eV": 0.54}, "shares_at_the_fermi_level_percent": {"Co 3d": 54, "S 3p": 38, "the rest": 7}, "states_at_the_fermi_level_per_eV_per_atom_of_its_element": {"Co 3d": 0.37, "S 3p": 0.096}}, "structure": {"cell": {"a": 7.789, "c": 9.412}, "sites": [["Co", "9d", 0.5, 0, 0.5], ["S", "6c", 0, 0, 0.1138], ["S", "18f", 0.021, 0.2656, 0.3683]], "relaxed_in": "r²SCAN", "starting_structure": "a calculated one, made by putting other elements into a structure from the Materials Project or the Crystallography Open Database and relaxing it with the learned potential PET-OMat"}, "ground_state": {"method": "r²SCAN", "program": "our DFT code", "energy_above_hull_meV_per_atom": 14, "magnetic_order": "ferromagnetic"}, "notes_on_the_results": {"notes": ["Within 1.5 eV of the Fermi level the density of states, per eV and atom and averaged over about 0.1 eV, is highest (0.77) at +1.05 eV. Within 1.5 eV of the Fermi level it is lowest (0.11) at −0.40 eV."]}, "run_times": {"this_property": ["Our DFT code, r²SCAN single point with density of states (11 atoms, 7×7×7 k-mesh, 12×12×12 k-mesh for the density of states, spin-polarised): 43 s on 16 vCPUs (AMD EPYC)."]}}